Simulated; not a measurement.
{"material": "amorphous Si₆₂Al₃₈ oxide", "family": "silicate glasses and oxynitrides", "design": {"base": "Al", "second": "Si", "second_percent": 62, "third": null, "third_percent": 0, "fourth": null, "fourth_percent": 0, "nitrogen": 0}, "nominal_atomic_percent": {"Al": 13.52, "O": 64.41, "Si": 22.06}, "method": "One cell of this glass, which learned potentials quenched from the melt and DFT then relaxed. One cell's values scatter about the glass's. Springs kept the hot anions from pairing. So fast a quench leaves more disorder than a real glass has, and the composition may really crystallise or unmix. VASP then calculated the cells in r²SCAN+rVV10 at one k-point, without spin. A cell counts as relaxed if no force is over 0.15 eV/Å. A learned potential proposes how the ions follow a strain or a field, and directions in which it slides are pinned. That can leave one cell's modulus a fifth too high. The moduli are Voigt's averages, an upper bound. Neighbours are counted within 1.32 times the cation's usual distance to its three nearest anions, and their means are over the cations. The mean bond length averages each kind of bond's median. The formation energy is from the elements' crystals and molecules, whose runs had their own cutoff and k-meshes, with no correction. The electrons' responses are plain r²SCAN's. The spectrum is of independent electrons on a finer mesh, with the empty bands raised by HSE06's shift. Tauc's line is fitted where α is 30,000 to 200,000 per cm, and no gap is given where it ends well below the cells' lowest transitions. The index is at 633 nm, from ε∞ in a finite field, with that spectrum's dispersion.", "check_against_measurements": {"summary": "Against measurements on dense films and bulk glasses of oxides and oxynitrides, this method's mean error, and its root-mean-square error in a change, were: density 1% low and 5% (45 cases); Young's modulus 18% low and 21% (29 cases); index 1% high and 3% (34 cases); dielectric constant κ 3% low and 37% (76 cases); Tauc gap 13% low and 23% (31 cases, and 1 with no value). Over amorphous materials of all sorts, they were 1% high and 2% for 50 bond lengths, and 1% high and 13% for 53 coordination numbers. No formation energy or thermal conductivity was compared.", "properties": {"density": {"bar": "met", "least_change_taken_as_resolved": "12%"}, "Young's modulus": {"bar": "missed, with an error in a change of 21% (23% among films), against a bar of 11% and 64% for predicting no change", "least_change_taken_as_resolved": "26%"}, "refractive index": {"bar": "missed, with an error in a change of 4.1% among films, against a bar of 3.5% and 19% for predicting no change", "least_change_taken_as_resolved": "7%"}, "dielectric constant κ": {"bar": "missed, with an error in a change of 37% (45% among films), against a bar of 15% and 90% for predicting no change", "least_change_taken_as_resolved": "57%"}, "Tauc gap": {"bar": "missed, with an error in a change of 23%, against a bar of 9% and 39% for predicting no change", "least_change_taken_as_resolved": "26%"}, "mean bond length": {"bar": "missed, with an error in a change of 2.7% among films, against a bar of 2% and 22% for predicting no change", "least_change_taken_as_resolved": "4%"}, "mean coordination number": {"bar": "missed, with an error in a change of 13% (15% among films), against a bar of 10% and 69% for predicting no change", "least_change_taken_as_resolved": "17%"}}}, "atoms_in_the_cell": {"Al": 14, "O": 67, "Si": 23}, "density_g_per_cm3": 2.301, "youngs_modulus_gpa": 72.853, "mean_coordination": 4.027, "mean_bond_length_angstrom": 1.674, "formation_energy_ev_per_atom": -3.022, "static_dielectric_constant": 4.399, "refractive_index": 1.487, "tauc_gap_ev": 6.785, "bulk_modulus_gpa": 50.546, "shear_modulus_gpa": 28.915, "electronic_dielectric_constant": 2.187, "hse06_gap_between_levels_at_gamma_ev": 6.0, "failures": [], "structure_from_the_learned_potential": {"cubic_cell_side_angstrom": 11.498, "positions_angstrom": {"Al": [[3.471, 8.481, 0.511], [7.489, 10.848, 5.377], [9.003, 3.853, 10.283], [0.194, 0.686, 6.644], [1.927, 5.463, 6.927], [2.433, 2.07, 6.683], [10.126, 6.206, 9.813], [1.437, 1.79, 3.424], [5.84, 4.641, 1.841], [3.44, 11.434, 11.283], [0.786, 3.784, 5.316], [7.542, 6.054, 0.385], [1.532, 1.683, 9.622], [9.059, 7.187, 6.149]], "O": [[2.916, 2.48, 0.676], [0.827, 6.194, 2.85], [5.537, 7.769, 4.235], [1.271, 1.432, 7.882], [4.718, 5.689, 9.275], [3.223, 0.832, 9.736], [8.759, 5.582, 10.766], [11.116, 10.515, 0.794], [9.109, 0.01, 2.135], [8.724, 2.584, 2.84], [1.13, 5.616, 5.297], [3.403, 4.932, 0.01], [8.342, 10.554, 6.809], [3.93, 8.41, 2.168], [3.351, 6.374, 7.091], [4.488, 8.264, 8.584], [9.438, 5.681, 6.831], [8.058, 0.721, 4.538], [5.977, 5.194, 0.095], [3.072, 6.876, 4.075], [0.545, 8.617, 9.119], [8.114, 0.532, 8.96], [0.52, 1.082, 2.17], [10.967, 3.594, 6.42], [5.014, 5.921, 2.572], [9.526, 8.892, 2.195], [10.562, 8.44, 6.76], [5.646, 1.691, 9.0], [7.692, 3.037, 9.622], [9.363, 3.192, 0.34], [2.406, 6.828, 9.44], [0.452, 5.623, 7.818], [9.502, 7.345, 4.449], [5.158, 3.096, 2.015], [0.601, 1.008, 10.893], [1.839, 8.297, 0.01], [0.633, 10.543, 6.23], [3.159, 1.709, 3.165], [7.357, 7.72, 0.603], [4.1, 9.849, 10.836], [1.192, 1.683, 5.289], [1.057, 4.276, 0.979], [6.555, 9.216, 10.029], [0.865, 3.562, 3.526], [0.057, 6.537, 10.682], [10.374, 9.811, 4.479], [1.806, 3.361, 10.008], [8.708, 9.912, 11.472], [3.874, 1.292, 7.127], [6.728, 0.928, 2.35], [7.392, 7.686, 6.19], [9.588, 7.598, 8.94], [7.7, 4.813, 1.779], [10.123, 0.935, 7.244], [2.183, 11.045, 0.836], [0.919, 8.194, 4.816], [7.812, 9.35, 4.204], [2.252, 3.761, 6.422], [10.073, 10.258, 8.705], [4.942, 10.751, 8.561], [10.278, 4.658, 2.33], [6.878, 0.995, 11.183], [4.537, 7.334, 11.263], [4.615, 0.696, 0.982], [5.97, 10.007, 5.618], [6.352, 10.191, 0.952], [10.12, 4.48, 9.031]], "Si": [[6.256, 0.295, 0.974], [10.578, 8.76, 8.456], [4.433, 0.768, 8.52], [9.629, 10.231, 1.271], [6.54, 8.573, 5.158], [9.039, 3.763, 1.793], [10.606, 4.787, 7.445], [9.315, 8.778, 3.779], [4.395, 7.271, 3.202], [5.051, 9.443, 9.496], [2.248, 3.811, 11.477], [1.199, 7.58, 10.237], [4.611, 5.803, 10.885], [11.448, 9.265, 5.562], [9.146, 11.35, 7.917], [1.489, 6.796, 4.216], [3.766, 6.822, 8.56], [8.216, 1.054, 2.999], [7.254, 9.191, 11.497], [0.709, 0.211, 0.805], [3.969, 2.068, 1.839], [7.118, 1.566, 9.667], [0.385, 4.718, 2.363]]}}, "structure_relaxed_by_dft": {"cubic_cell_side_angstrom": 11.479, "positions_angstrom": {"Al": [[3.487, 8.473, 0.5], [7.492, 10.816, 5.374], [9.005, 3.844, 10.269], [0.179, 0.698, 6.637], [1.936, 5.454, 6.904], [2.43, 2.062, 6.661], [10.11, 6.199, 9.81], [1.421, 1.79, 3.413], [5.835, 4.628, 1.837], [3.423, 11.413, 11.263], [0.783, 3.777, 5.303], [7.535, 6.034, 0.391], [1.521, 1.679, 9.601], [9.042, 7.181, 6.157]], "O": [[2.904, 2.476, 0.655], [0.814, 6.198, 2.839], [5.515, 7.752, 4.248], [1.268, 1.432, 7.862], [4.722, 5.675, 9.241], [3.201, 0.827, 9.72], [8.756, 5.567, 10.76], [11.099, 10.48, 0.791], [9.079, 11.475, 2.121], [8.72, 2.565, 2.837], [1.131, 5.604, 5.28], [3.397, 4.927, 11.473], [8.356, 10.502, 6.797], [3.948, 8.408, 2.155], [3.357, 6.373, 7.053], [4.489, 8.253, 8.553], [9.42, 5.679, 6.839], [8.072, 0.706, 4.545], [5.976, 5.18, 0.087], [3.06, 6.87, 4.051], [0.556, 8.604, 9.088], [8.062, 0.512, 8.937], [0.492, 1.089, 2.165], [10.94, 3.585, 6.402], [5.013, 5.918, 2.552], [9.506, 8.861, 2.188], [10.525, 8.429, 6.759], [5.615, 1.701, 9.041], [7.696, 3.028, 9.606], [9.361, 3.173, 0.341], [2.409, 6.81, 9.404], [0.463, 5.616, 7.796], [9.487, 7.325, 4.455], [5.148, 3.089, 1.999], [0.585, 1.003, 10.867], [1.859, 8.299, 11.466], [0.617, 10.534, 6.241], [3.139, 1.71, 3.153], [7.335, 7.696, 0.608], [4.102, 9.839, 10.808], [1.179, 1.684, 5.277], [1.052, 4.278, 0.97], [6.552, 9.195, 10.003], [0.861, 3.561, 3.517], [0.069, 6.528, 10.664], [10.345, 9.795, 4.471], [1.787, 3.361, 9.972], [8.693, 9.884, 11.44], [3.876, 1.303, 7.12], [6.705, 0.915, 2.37], [7.375, 7.674, 6.195], [9.567, 7.598, 8.955], [7.689, 4.793, 1.774], [10.091, 0.948, 7.244], [2.175, 11.033, 0.847], [0.914, 8.184, 4.828], [7.791, 9.325, 4.198], [2.248, 3.754, 6.41], [10.065, 10.255, 8.713], [4.947, 10.745, 8.539], [10.256, 4.657, 2.326], [6.889, 0.994, 11.19], [4.539, 7.324, 11.225], [4.602, 0.697, 0.97], [5.963, 10.001, 5.627], [6.336, 10.165, 0.955], [10.118, 4.475, 9.025]], "Si": [[6.238, 0.291, 0.987], [10.557, 8.754, 8.453], [4.418, 0.779, 8.52], [9.61, 10.202, 1.262], [6.518, 8.561, 5.166], [9.028, 3.747, 1.794], [10.592, 4.779, 7.436], [9.294, 8.752, 3.772], [4.391, 7.263, 3.192], [5.049, 9.433, 9.468], [2.237, 3.81, 11.441], [1.209, 7.568, 10.209], [4.613, 5.788, 10.855], [11.418, 9.258, 5.563], [9.122, 11.328, 7.913], [1.478, 6.793, 4.207], [3.77, 6.809, 8.527], [8.202, 1.04, 3.002], [7.238, 9.167, 11.478], [0.696, 0.211, 0.805], [3.953, 2.065, 1.825], [7.103, 1.564, 9.67], [0.382, 4.715, 2.355]]}}, "run_times": ["melt and quench on the learned potential PET-MAD-S 1.6, 2 runs (101 atoms): 3,307 to 3,477 s each on 4 vCPUs (Intel Xeon).", "r²SCAN+rVV10 relaxation in VASP, 6 runs (101 to 104 atoms): 193 to 705 s each on 16 vCPUs (AMD EPYC).", "r²SCAN response to a field in VASP, 4 runs (101 to 104 atoms): 672 to 1,822 s each on 16 vCPUs (AMD EPYC, Intel Xeon).", "r²SCAN response to a field in VASP (again, by damped steps, as the Born charges had missed their sum rule), 3 runs (101 to 104 atoms): 1,246 to 2,626 s each on 16 vCPUs (AMD EPYC, Intel Xeon).", "r²SCAN+rVV10 force constants in VASP, 4 runs (101 to 104 atoms): 459 to 952 s each on 16 vCPUs (AMD EPYC).", "r²SCAN+rVV10 elastic constants in VASP, 6 runs (101 to 104 atoms): 688 to 1,533 s each on 16 vCPUs (AMD EPYC).", "HSE06 levels in VASP, 4 runs (101 to 104 atoms): 104 to 144 s each on 16 vCPUs (AMD EPYC, Intel Xeon).", "r²SCAN optical spectrum in VASP, 4 runs (101 to 104 atoms): 333 to 836 s each on 16 vCPUs (AMD EPYC, Intel Xeon).", "melt and quench on the learned potential PET-MAD-S 1.6 (with VASP's single points, to correct its pressure), 4 runs (104 atoms): 5,694 to 7,646 s each on 4 vCPUs (AMD EPYC)."]}